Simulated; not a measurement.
{"formula": "La3Au3Sb4", "space_group": "I-43d", "property": "Seebeck coefficient against doping and temperature", "of": {"carriers": "electrons"}, "method": {"name": "Boltzmann equation at a constant relaxation time, on r²SCAN's bands with spin–orbit coupling and without rVV10", "program": "The DFT code and BoltzTraP2 26.3.1", "known_error": "In our tests on 18 doped crystals with gaps under 1 eV in r²SCAN, it missed 76 measured coefficients by 24 μV/K in the median, and nine in ten by under 100."}, "notes": ["BoltzTraP2 interpolated the bands from 83 k-points that symmetry leaves distinct, and misses further points near the edges by about 2 meV.", "Each mass is that of one parabolic band with as many electrons and the same conductivity or Seebeck coefficient. Those are of the electrons alone, and count the undoped crystal's own among them.", "While one sign of carrier conducts, the coefficient depends on how the relaxation time changes with energy, and not on its length. The second set of values has scattering in proportion to the density of states, which in doped crystals missed measurements by more, nearly always falling short, and sometimes had the wrong sign.", "Doping only moves the Fermi level in the static crystal's bands, which is crude at 10²¹ per cm³. Phonon drag and polarons are left out, and whether the crystal can be so doped or so heated isn't calculated.", "The remaining notes are on the crystal's structure and ground state.", "Without spin–orbit coupling, a narrow gap in r²SCAN+rVV10 of a compound of Sb, Te, Hg or Tl can be too wide as well as too narrow.", "With spin–orbit coupling a gap in r²SCAN+rVV10 is usually too narrow, so it needn't be nearer the real one than the gap without."], "caution": "Some of these results are doubtful; see the notes after them.", "values": {"net_doping_per_cm3": [1e+18, 1e+19, 1e+20, 1e+21], "seebeck_coefficient_microvolt_per_K": {"300 K": [-433, -246, -122, -40], "600 K": [-548, -379, -205, -70], "900 K": [-304, -394, -259, -96]}, "seebeck_coefficient_with_scattering_by_density_of_states_microvolt_per_K": {"300 K": [-357, -168, -34, 10], "600 K": [-454, -267, -98, -3], "900 K": [-358, -319, -154, -21]}, "conductivity_over_relaxation_time_1e18_per_ohm_m_s": {"300 K": [0.079, 0.78, 7.4, 48], "600 K": [0.074, 0.68, 6.4, 42], "900 K": [0.32, 0.66, 5.2, 36]}, "undoped_seebeck_coefficient_microvolt_per_K": {"600 K": -368, "900 K": -272}, "undoped_seebeck_coefficient_with_scattering_by_density_of_states_microvolt_per_K": {"600 K": -530, "900 K": -358}, "undoped_conductivity_over_relaxation_time_1e18_per_ohm_m_s": {"600 K": 0.021, "900 K": 0.3}, "undoped_carriers_of_each_sign_per_cm3": {"600 K": 2.4e+17, "900 K": 4.3e+18}, "fermi_level_above_the_conduction_band_bottom_eV": {"300 K": [-0.06, 0.01, 0.11, 0.29], "600 K": [-0.19, -0.07, 0.07, 0.27], "900 K": [-0.24, -0.18, 0.0, 0.25]}, "conductivity_mass_in_electron_masses": {"300 K": [0.36, 0.36, 0.38, 0.59], "600 K": [0.41, 0.41, 0.44, 0.67], "900 K": [0.51, 0.52, 0.54, 0.78]}, "seebeck_mass_in_electron_masses": {"300 K": [0.62, 0.65, 0.99, 1.4], "600 K": [0.93, 0.95, 1.1, 1.2], "900 K": [1.1, 1.1, 1.1, 1.1]}, "highest_power_factor_over_relaxation_time_1e10_W_per_m_K2_s": {"300 K": 13, "600 K": 32, "900 K": 45}, "doping_at_that_power_factor_per_cm3": {"300 K": 2e+20, "600 K": 3e+20, "900 K": 4e+20}, "seebeck_coefficient_at_that_power_factor_microvolt_per_K": {"300 K": -93, "600 K": -140, "900 K": -166}, "with_a_coefficient_of_at_least_100_microvolt_per_K": {"highest_power_factor_over_relaxation_time_1e10_W_per_m_K2_s": {"300 K": 12}, "doping_at_that_power_factor_per_cm3": {"300 K": 2e+20}, "seebeck_coefficient_at_that_power_factor_microvolt_per_K": {"300 K": -101}}, "gap_of_these_bands_eV": 0.64}, "structure": {"cell": {"a": 10.158}, "sites": [["La", "12a", 0.375, 0, 0.25], ["Au", "12b", 0.875, 0, 0.25], ["Sb", "16c", 0.0846, 0.0846, 0.0846]], "relaxed_in": "r²SCAN+rVV10", "starting_structure": "a calculated one from the Materials Project"}, "ground_state": {"method": "r²SCAN+rVV10", "program": "dft", "energy_above_hull_meV_per_atom": 0, "magnetic_order": "none"}, "notes_on_the_results": {"notes": ["The undoped crystal's own electrons and holes change the coefficient by 10 μV/K or more up to 10¹⁸ per cm³ at 600 K and up to 10¹⁹ at 900 K, and the second set's often at heavier doping and lower temperature too. Those values hang on the gap, and on giving electrons and holes the same relaxation time. r²SCAN usually makes a gap too narrow. HSE06 gives these bands a gap of 0.77 eV.", "The bands have a gap of 0.64 eV, against a gap of 0.76 eV without spin–orbit coupling. r²SCAN puts empty f bands too low and filled ones too high, so these results would be unreliable if the narrow f bands of La lay near a band edge, which this calculation doesn't tell.", "Within 0.3 eV of their bottom, the conduction bands have minima at Γ (one valley, shared by 2 bands) and at a point near k = (0.57, 0, 0) (6 valleys, 0.10 eV higher). Here k is in the reciprocal axes of the conventional cell. Valleys with a barrier of under 15 meV between them count as one.", "The undoped values hang on the gap, and the coefficient above all on the assumption that electrons and holes have the same relaxation time. At 300 K the gap is too wide for the sums to give them.", "The highest power factor is sought among the dopings of 10¹⁷ to 10²¹ per cm³ that give the coefficient the carriers' own sign, and leave the Fermi level within 0.5 eV of the gap. At 300 K its coefficient is under 100 μV/K in size, so the carriers' own conduction of heat would leave a poor thermoelectric.", "The remaining notes are on the crystal's structure and ground state.", "The ground state's band edges weren't searched for again with spin–orbit coupling, so its gap with that may be too wide."]}, "run_times": {"this_property": ["r²SCAN single point, 2 runs (20 atoms): 19 s (3×3×3 k-mesh) and 36 s (5×5×5 k-mesh) on 4 vCPUs (AMD EPYC).", "r²SCAN single point with band energies (20 atoms, 4×4×4 k-mesh, bands at 20 k-points): 24 s on 16 vCPUs (AMD EPYC).", "r²SCAN single point with band energies (20 atoms, 4×4×4 k-mesh, bands at 9 k-points): 46 s on 4 vCPUs (AMD EPYC).", "r²SCAN+SOC single point with band energies, 3 runs (20 atoms, 32 k-points): from 62 s (bands at 10 k-points) to 4.9 min (bands at 59 k-points) on 16 vCPUs, summing to 7.2 min.", "BoltzTraP2, band interpolation and Boltzmann transport (20 atoms, 36 bands, 83 irreducible k-points): 8 s on 4 vCPUs (AMD EPYC).", "BoltzTraP2, band interpolation and search for valleys (20 atoms, 36 bands, 83 irreducible k-points): 3 s on 4 vCPUs (AMD EPYC).", "Together these used 2.2 vCPU-hours."]}}